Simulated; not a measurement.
{"material": "LaSe on AlN(0001)", "family": "contacts to nitride semiconductors", "design": {"semiconductor": "AlN", "face": "(0001)", "contact": "LaSe"}, "name": "LaSe on AlN(0001)", "semiconductor": "AlN", "semiconductor_face": "(0001)", "contact": "LaSe", "contact_structure": "relaxed from COD 1539378", "contact_space_group": "Fm-3m", "spin": "none, so any magnetic order is left out", "terminating_element": null, "segregated_element": null, "method": "Periodic cells of alternating semiconductor and contact, each with two interfaces and its own orientation of the contact, which takes the strain. The learned potential PET-MAD chose each cell's endings and arrangement. Our DFT code then relaxed all but the semiconductor's middle in r²SCAN (PAW, 480 eV). A barrier joins r²SCAN's Fermi level to the bulk's HSE06 band edges through the electrostatic potential in that middle, with spin–orbit coupling in the valence edge. It is the named face's, and the interface energy is the mean of that face's and the opposite one's. The interface energy is against the bulk semiconductor and the strained contact, whose strain energy is the learned potential's, at the chemical potentials given, which are in the middle of any range that is left free, and against the pure element for any added atoms. That with no reservoir has each cell at the potentials that favour it least, of those that the two crystals allow. A relaxation has settled once its forces are under 0.12 eV/Å and the next step promises under 0.03 eV, or once they are under 0.35 eV/Å and two steps have gained under 0.03 eV.", "check_against_measurements": {"summary": "This method failed its comparison with measurements on such contacts. Against published electron barriers of 13 contacts on GaN and AlN, it was 1.16 eV off (root mean square), though studies of n-type and p-type layers differ by more than that among themselves. Within one study, the difference between two contacts was 1.00 eV off, which is worse than the 0.42 eV of predicting none. AlGaN₂, BN, most compounds and interface energies are unchecked. That comparison came before the search was made to favour stoichiometric faces, and a rerun of most of its cases was still worse than predicting none. The calculated gaps of GaN and AlN are 3.15 and 5.61 eV, against a measured 3.43 (Liu et al., MRS Proceedings) and 6.02 (Physical Review B 82, 075208, 2010). So these values are this method's, and aren't known to be a real contact's.", "properties": {}}, "notes": ["with one cell, the barrier is that of the arrangement found, and another search could give a different one", "on this polar face the barrier is rough, as the potential's slope in the semiconductor's middle is followed in a straight line to the face", "every interface is clean and at 0 K; the search lets the outer 3 to 4 Å of each crystal mix, which for a reactive metal can take up most or all of the contact, as that may be only 11 Å thick", "the search is short and can miss the lowest arrangement, and the barriers have no image lowering or band bending", "the k-mesh is shifted to leave out the zone's centre, so states at a band's very edge aren't sampled; a negative barrier means that the Fermi level lies in the band, and its size is rough", "VASP supplied the band edges' small steps from the k-mesh to the true extrema, and the spin–orbit shift", "in choosing the cells, any more or less N than a stoichiometric face has was priced at whichever end of the semiconductor's range of chemical potentials favours it least", "the search could add or remove outer atoms, so the element that meets the contact needn't be the one that usually ends this face"], "electron_barrier_eV": 0.58, "hole_barrier_eV": 5.03, "hse06_band_gap_eV": 5.61, "interface_energy_J_per_m2": 1.67, "interface_energy_with_no_reservoir_J_per_m2": 1.98, "values_are": "means over the cells", "cells_without_a_result": 0, "barrier_standard_error_eV": 0.27, "barrier_standard_error_is": "from the 0.27 eV by which such a contact's cells usually scatter", "chemical_potentials_against_the_elements_eV": {"Al": -1.63, "N": -1.63, "La": -2.26, "Se": -2.26}, "cells": [{"contact_face": "(111)", "contact_strains_percent": [-4.9, -4.9], "area_angstrom2": 58.5, "formula": "Al63La15N63Se16", "electron_barrier_eV": 0.58, "hole_barrier_eV": 5.03, "interface_energy_J_per_m2": 1.67, "rough_electron_barrier_at_the_opposite_face_eV": 2.53, "k_mesh": [4, 4, 1], "largest_force_eV_per_angstrom": 0.084, "relaxation_settled": true, "thickest_mixed_layer_angstrom": 0.0, "contact_atoms": 31, "contact_atoms_over_3.6_angstrom_from_the_semiconductors": 24, "structure_from_the_learned_potential": {"lattice_angstrom": [[-1.553, 8.069, 0.0], [-6.212, -5.38, 0.0], [-2.359, 0.449, 37.998]], "species": ["Se", "Se", "Se", "Se", "La", "La", "La", "N", "N", "N", "N", "N", "N", "N", "Al", "Al", "Al", "Al", "Al", "Al", "Al", "N", "N", "N", "N", "N", "N", "N", "Al", "Al", "Al", "Al", "Al", "Al", "Al", "N", "N", "N", "N", "N", "N", "N", "Al", "Al", "Al", "Al", "Al", "Al", "Al", "N", "N", "N", "N", "N", "N", "N", "Al", "Al", "Al", "Al", "Al", "Al", "Al", "N", "N", "N", "N", "N", "N", "N", "Al", "Al", "Al", "Al", "Al", "Al", "Al", "N", "N", "N", "N", "N", "N", "N", "Al", "Al", "Al", "Al", "Al", "Al", "Al", "N", "N", "N", "N", "N", "N", "N", "Al", "Al", "Al", "Al", "Al", "Al", "Al", "N", "N", "N", "N", "N", "N", "N", "Al", "Al", "Al", "Al", "Al", "Al", "Al", "N", "N", "N", "N", "N", "N", "N", "Al", "Al", "Al", "Al", "Al", "Al", "Al", "Se", "Se", "Se", "Se", "La", "La", "La", "La", "Se", "Se", "Se", "Se", "La", "La", "La", "La", "Se", "Se", "Se", "Se", "La", "La", "La", "La"], "cartesian_positions_angstrom": [[-5.571, 4.138, -14.284], [-2.302, 6.51, -14.271], [-4.445, 0.086, -14.274], [-1.524, 2.68, -14.256], [-1.572, 0.362, -12.166], [-5.736, -1.55, -12.163], [-3.525, 3.856, -12.16], [-1.555, 2.688, -10.508], [-0.072, -0.014, -10.329], [-4.634, 2.754, -10.333], [-6.167, -0.058, -10.331], [-3.142, 5.329, -10.295], [-3.049, -0.011, -10.294], [-4.684, -2.636, -10.291], [-6.212, 1.791, -9.825], [-6.215, -3.605, -9.681], [-3.12, 1.8, -9.68], [-1.536, 4.489, -9.68], [-4.736, 4.512, -9.58], [-1.543, -0.982, -9.576], [-4.594, -0.849, -9.574], [-6.211, 1.792, -7.86], [-6.221, -3.583, -7.801], [-3.098, 1.796, -7.801], [-1.552, 4.472, -7.801], [-4.678, 4.489, -7.733], [-1.55, -0.919, -7.73], [-4.643, -0.884, -7.729], [-7.744, 2.684, -7.189], [-4.674, 2.674, -7.189], [-6.218, 0.02, -7.188], [-1.553, 2.689, -7.169], [-4.678, -2.684, -7.141], [-3.104, 5.358, -7.141], [-3.09, 0.011, -7.14], [-4.667, -2.69, -5.266], [-6.217, 0.004, -5.292], [-3.101, 0.005, -5.265], [-4.661, 2.681, -5.293], [0.007, 0.0, -5.293], [-1.553, 2.689, -5.285], [-3.104, 5.371, -5.266], [-6.216, -3.591, -4.672], [-1.549, 4.481, -4.672], [-4.662, -0.892, -4.677], [-6.212, 1.792, -4.677], [-1.546, -0.898, -4.677], [-3.107, 1.797, -4.672], [-4.663, 4.476, -4.677], [-6.212, -3.586, -2.781], [-1.553, 4.483, -2.781], [-4.659, -0.897, -2.781], [-6.212, 1.793, -2.781], [-1.553, -0.897, -2.781], [-3.106, 1.793, -2.781], [-4.659, 4.483, -2.781], [-4.659, -2.69, -2.193], [-6.212, 0.0, -2.193], [-3.106, 0.0, -2.193], [-4.659, 2.69, -2.193], [0.0, 0.0, -2.193], [-1.553, 2.69, -2.193], [-3.106, 5.38, -2.193], [-4.659, -2.69, -0.294], [-6.212, 0.0, -0.294], [-3.106, 0.0, -0.294], [-4.659, 2.69, -0.294], [0.0, 0.0, -0.294], [-1.553, 2.69, -0.294], [-3.106, 5.38, -0.294], [-6.212, -3.586, 0.294], [-1.553, 4.483, 0.294], [-4.659, -0.897, 0.294], [-6.212, 1.793, 0.294], [-1.553, -0.897, 0.294], [-3.106, 1.793, 0.294], [-4.659, 4.483, 0.294], [-6.212, -3.586, 2.193], [-1.553, 4.483, 2.193], [-4.659, -0.897, 2.193], [-6.212, 1.793, 2.193], [-1.553, -0.897, 2.193], [-3.106, 1.793, 2.193], [-4.659, 4.483, 2.193], [-4.659, -2.69, 2.781], [-6.212, 0.0, 2.781], [-3.106, 0.0, 2.781], [-4.659, 2.69, 2.781], [0.0, 0.0, 2.781], [-1.553, 2.69, 2.781], [-3.106, 5.38, 2.781], [-4.661, -2.696, 4.703], [-6.211, -0.004, 4.707], [-3.103, 0.003, 4.707], [-4.663, 2.691, 4.707], [-0.004, 0.005, 4.703], [-1.547, 2.691, 4.703], [-3.106, 5.38, 4.702], [-6.212, -3.586, 5.262], [-1.556, 4.482, 5.25], [-4.654, -0.904, 5.241], [-6.222, 1.793, 5.242], [-1.55, -0.898, 5.25], [-3.102, 1.802, 5.241], [-4.659, 4.487, 5.25], [-6.237, 1.784, 7.175], [-4.637, -0.914, 7.175], [-3.1, 1.822, 7.175], [-1.551, -0.9, 7.19], [-4.655, 4.486, 7.19], [-1.555, 4.486, 7.191], [-6.21, -3.585, 7.221], [-3.098, 0.026, 7.67], [-4.684, 2.685, 7.671], [-6.193, -0.018, 7.672], [-3.105, 5.381, 7.727], [-0.014, -0.004, 7.736], [-1.549, 2.707, 7.736], [-4.646, -2.698, 7.737], [-3.091, 0.092, 9.59], [-4.743, 2.658, 9.593], [-6.139, -0.056, 9.595], [-3.106, 5.382, 9.711], [-0.041, -0.02, 9.731], [-1.55, 2.74, 9.731], [-4.618, -2.713, 9.733], [-3.151, 1.875, 10.14], [-6.258, 1.716, 10.145], [-4.566, -0.895, 10.147], [-1.507, 4.551, 10.22], [-1.632, -0.885, 10.22], [-4.626, 4.413, 10.221], [-6.212, -3.584, 10.246], [-3.121, -0.982, 12.379], [-3.802, 3.185, 12.379], [-7.063, 0.502, 12.382], [-6.214, -3.586, 12.651], [-2.366, 1.338, 14.417], [-6.188, 2.666, 14.419], [-5.43, -1.315, 14.426], [-3.11, 5.38, 14.443], [-0.771, -0.437, 16.205], [-3.89, -3.144, 16.215], [-1.552, 3.57, 16.214], [-4.659, 0.9, 16.256], [-3.883, 3.14, 18.091], [-7.002, 0.441, 18.071], [-3.101, -0.899, 18.072], [-6.209, -3.595, 18.074], [-3.116, 5.414, 19.98], [-6.24, 2.656, 19.976], [-2.291, 1.33, 19.976], [-5.436, -1.348, 19.94], [-4.627, 0.868, 21.756], [-1.55, 3.62, 21.758], [-3.919, -3.158, 21.758], [-0.777, -0.454, 21.911]]}, "structure_relaxed_in_r2scan": {"lattice_angstrom": [[-1.553, 8.069, 0.0], [-6.212, -5.38, 0.0], [-2.345, 0.469, 38.01]], "species": ["Se", "Se", "Se", "Se", "La", "La", "La", "N", "N", "N", "N", "N", "N", "N", "Al", "Al", "Al", "Al", "Al", "Al", "Al", "N", "N", "N", "N", "N", "N", "N", "Al", "Al", "Al", "Al", "Al", "Al", "Al", "N", "N", "N", "N", "N", "N", "N", "Al", "Al", "Al", "Al", "Al", "Al", "Al", "N", "N", "N", "N", "N", "N", "N", "Al", "Al", "Al", "Al", "Al", "Al", "Al", "N", "N", "N", "N", "N", "N", "N", "Al", "Al", "Al", "Al", "Al", "Al", "Al", "N", "N", "N", "N", "N", "N", "N", "Al", "Al", "Al", "Al", "Al", "Al", "Al", "N", "N", "N", "N", "N", "N", "N", "Al", "Al", "Al", "Al", "Al", "Al", "Al", "N", "N", "N", "N", "N", "N", "N", "Al", "Al", "Al", "Al", "Al", "Al", "Al", "N", "N", "N", "N", "N", "N", "N", "Al", "Al", "Al", "Al", "Al", "Al", "Al", "Se", "Se", "Se", "Se", "La", "La", "La", "La", "Se", "Se", "Se", "Se", "La", "La", "La", "La", "Se", "Se", "Se", "Se", "La", "La", "La", "La"], "cartesian_positions_angstrom": [[-5.642, 4.164, -14.167], [-2.314, 6.437, -14.154], [-4.39, 0.111, -14.158], [-1.538, 2.685, -14.211], [-1.61, 0.366, -12.206], [-5.727, -1.575, -12.2], [-3.511, 3.891, -12.195], [-1.554, 2.691, -10.428], [-0.068, -0.006, -10.283], [-4.63, 2.752, -10.282], [-6.172, -0.055, -10.281], [-3.137, 5.332, -10.228], [-3.049, -0.004, -10.23], [-4.685, -2.638, -10.23], [-6.212, 1.794, -9.844], [-6.219, -3.602, -9.672], [-3.116, 1.805, -9.671], [-1.535, 4.486, -9.668], [-4.732, 4.51, -9.58], [-1.54, -0.973, -9.578], [-4.598, -0.847, -9.577], [-6.212, 1.794, -7.822], [-6.223, -3.581, -7.762], [-3.096, 1.8, -7.761], [-1.551, 4.471, -7.76], [-4.678, 4.489, -7.704], [-1.548, -0.916, -7.702], [-4.644, -0.883, -7.702], [-7.745, 2.684, -7.197], [-4.674, 2.676, -7.198], [-6.216, 0.021, -7.196], [-1.553, 2.69, -7.165], [-4.677, -2.682, -7.152], [-3.104, 5.36, -7.152], [-3.089, 0.012, -7.151], [-4.667, -2.688, -5.253], [-6.216, 0.006, -5.276], [-3.1, 0.006, -5.252], [-4.662, 2.683, -5.277], [0.007, 0.001, -5.276], [-1.553, 2.69, -5.263], [-3.104, 5.372, -5.253], [-6.214, -3.591, -4.685], [-1.548, 4.483, -4.685], [-4.661, -0.89, -4.691], [-6.212, 1.793, -4.689], [-1.546, -0.898, -4.691], [-3.108, 1.798, -4.685], [-4.663, 4.478, -4.691], [-6.212, -3.586, -2.781], [-1.553, 4.483, -2.781], [-4.659, -0.897, -2.781], [-6.212, 1.793, -2.781], [-1.553, -0.897, -2.781], [-3.106, 1.793, -2.781], [-4.659, 4.483, -2.781], [-4.659, -2.69, -2.193], [-6.212, 0.0, -2.193], [-3.106, 0.0, -2.193], [-4.659, 2.69, -2.193], [0.0, 0.0, -2.193], [-1.553, 2.69, -2.193], [-3.106, 5.38, -2.193], [-4.659, -2.69, -0.294], [-6.212, 0.0, -0.294], [-3.106, 0.0, -0.294], [-4.659, 2.69, -0.294], [0.0, 0.0, -0.294], [-1.553, 2.69, -0.294], [-3.106, 5.38, -0.294], [-6.212, -3.586, 0.294], [-1.553, 4.483, 0.294], [-4.659, -0.897, 0.294], [-6.212, 1.793, 0.294], [-1.553, -0.897, 0.294], [-3.106, 1.793, 0.294], [-4.659, 4.483, 0.294], [-6.212, -3.586, 2.193], [-1.553, 4.483, 2.193], [-4.659, -0.897, 2.193], [-6.212, 1.793, 2.193], [-1.553, -0.897, 2.193], [-3.106, 1.793, 2.193], [-4.659, 4.483, 2.193], [-4.659, -2.69, 2.781], [-6.212, 0.0, 2.781], [-3.106, 0.0, 2.781], [-4.659, 2.69, 2.781], [0.0, 0.0, 2.781], [-1.553, 2.69, 2.781], [-3.106, 5.38, 2.781], [-4.661, -2.696, 4.688], [-6.211, -0.003, 4.688], [-3.104, 0.002, 4.688], [-4.662, 2.69, 4.688], [-0.005, 0.004, 4.688], [-1.548, 2.691, 4.689], [-3.106, 5.379, 4.688], [-6.212, -3.587, 5.283], [-1.555, 4.482, 5.27], [-4.654, -0.904, 5.259], [-6.221, 1.792, 5.259], [-1.552, -0.898, 5.27], [-3.103, 1.8, 5.26], [-4.659, 4.484, 5.27], [-6.238, 1.782, 7.162], [-4.638, -0.913, 7.162], [-3.103, 1.819, 7.163], [-1.556, -0.9, 7.18], [-4.656, 4.482, 7.18], [-1.554, 4.486, 7.179], [-6.212, -3.587, 7.212], [-3.102, 0.028, 7.721], [-4.687, 2.679, 7.719], [-6.189, -0.019, 7.719], [-3.106, 5.379, 7.769], [-0.014, -0.01, 7.778], [-1.554, 2.706, 7.778], [-4.644, -2.697, 7.779], [-3.095, 0.095, 9.608], [-4.748, 2.652, 9.605], [-6.136, -0.059, 9.604], [-3.107, 5.38, 9.696], [-0.042, -0.026, 9.717], [-1.555, 2.737, 9.716], [-4.618, -2.713, 9.718], [-3.15, 1.88, 10.229], [-6.265, 1.711, 10.228], [-4.564, -0.902, 10.235], [-1.509, 4.548, 10.281], [-1.632, -0.892, 10.284], [-4.626, 4.412, 10.282], [-6.213, -3.587, 10.27], [-3.083, -0.997, 12.368], [-3.806, 3.205, 12.36], [-7.08, 0.478, 12.362], [-6.214, -3.586, 12.621], [-2.373, 1.336, 14.443], [-6.17, 2.672, 14.441], [-5.429, -1.287, 14.444], [-3.096, 5.377, 14.491], [-0.769, -0.424, 16.262], [-3.892, -3.136, 16.268], [-1.535, 3.567, 16.27], [-4.658, 0.915, 16.309], [-3.874, 3.144, 18.158], [-6.997, 0.447, 18.127], [-3.102, -0.878, 18.127], [-6.198, -3.591, 18.149], [-3.125, 5.431, 20.034], [-6.238, 2.653, 20.025], [-2.275, 1.336, 20.031], [-5.431, -1.336, 19.978], [-4.609, 0.863, 21.803], [-1.546, 3.642, 21.81], [-3.94, -3.16, 21.81], [-0.772, -0.452, 21.993]]}}], "notes_on_the_results": {"notes": ["the search could add or remove atoms at the chemical potentials given, as if from a reservoir, and the interface energy includes what that gained; had the two crystals been their only source, with pure elements left over, the same cells would give 1.98 J/m², or less if those elements reacted in turn"]}, "run_times": ["structure search with the learned potential PET-MAD (157 atoms): 799 s on 16 vCPUs (AMD EPYC).", "r²SCAN relaxation in our DFT code (157 atoms): 145 s on 16 vCPUs (AMD EPYC).", "r²SCAN single point in our DFT code (157 atoms): 473 s on 16 vCPUs (AMD EPYC)."]}